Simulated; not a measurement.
{"material": "amorphous SiO₂/largely crystalline HfO₂ with an oxide layer of 75% Dy and 25% La", "family": "dipole layers between amorphous silica and largely crystalline hafnia", "design": {"dopant": "La", "codopant": "Dy", "share": 75}, "added_cations_1e14_per_cm2": {"Dy": 5.44, "La": 1.81}, "method": "Learned potentials made this structure. NEP89 quenched the two films, and PET-MAD relaxed them, and then, with every mass set to 25 u, melted the middle of the stack at 5000 K, held it at 3200 K for 4.5 ps, cooled it to 1400 K in 9 ps and then to 100 K, and relaxed it. r²SCAN in our DFT code at 500 eV (PAW, Γ point, dipole correction) then relaxed it for up to 12 steps, towards 0.12 eV/Å. Atoms tagged 0 stayed where the potentials put them, and those tagged 2 moved as one body. The undoped stacks' and crystalline oxides' values were calculated beforehand in our DFT code, with the same PAW files. A threshold shift is the vacuum step of a blank, which is the same stack with a layer of HfO₂, less this stack's. The learned potential is poor for open 4f shells, so it melted Y in place of Dy, and only the DFT relaxation tells the two apart. There Dy is trivalent, with its 4f electrons held in the core, so their levels are left out of the gap.", "check_against_measurements": "This method missed its check: for six elements, differences between mean shifts were 0.32 V off, where 0.25 was allowed and predicting no change gives 0.44. That supports a large change's direction, and not its size. The other quantities are unchecked. Measured with Dy alone, in other stacks: about −0.25 V from a 1 nm cap, of which an unknown share reached the interface (Van Elshocht et al., Journal of Vacuum Science and Technology B 27, 209, 2009).", "limits": "There is no silicon channel, gate metal or fixed charge, and the layer was put at the interface by hand. The potentials have no explicit long-range electrostatics. PET-MAD's energies favour large dipoles more than r²SCAN's do, so it probably exaggerates differences between layers. The slab's free faces can set its gap. The melt's height is fixed by an assumed volume for each oxide, which the added thickness mostly repeats.", "note": "This is one small glass. Its step scatters from glass to glass by 0.6 to 1.2 V, depending on the layer, so only the mean of many is a prediction. A state's shares are as our DFT code divides it among the atoms, and another division would give other shares.", "caution": "Some of these results are doubtful; see the notes after them.", "zero_of_the_shifts": "The blank only adds HfO₂ to HfO₂, which should shift nothing, yet its vacuum step lies 0.26 ± 0.05 V from that of the stack with no layer, for an unknown cause. So the zero of these shifts is unsure by about that much, and those from the blank were mostly more negative than the measured ones.", "threshold_shift_of_all_cells_V": {"mean": -0.403, "standard_error": 0.076, "cells": 128, "mean_from_the_stack_with_no_layer": -0.138}, "r2SCAN": {"vacuum_step_hafnia_less_silica_eV": -1.086, "slab_gap_eV": 4.055, "highest_filled_state_shares": {"O": 0.96, "Si": 0.03, "Hf": 0.0, "Dy": 0.02, "La": 0.0}, "lowest_empty_state_shares": {"O": 0.49, "Si": 0.04, "Hf": 0.02, "Dy": 0.22, "La": 0.23}, "threshold_shift_V": -0.059, "largest_force_left_eV_per_angstrom": 0.419, "dopants": {"Dy": {"effective_coordination_number": 5.13, "oxygen_bond_angstrom": 2.253, "share_of_its_oxygens_on_Si": 0.61, "share_of_its_oxygens_on_Hf": 0.5}, "La": {"effective_coordination_number": 4.3, "oxygen_bond_angstrom": 2.336, "share_of_its_oxygens_on_Si": 0.12, "share_of_its_oxygens_on_Hf": 0.88}}, "Si_O_Si_bridges": 40, "oxygens_on_one_Si": 16, "O_O_bonds": 0}, "structure_from_the_learned_potentials": {"cell_angstrom": [10.5, 10.5, 29.0], "elements": "O O O O O O O O O Si O O Si Si O Si Si Si O O O O O O O Si O O O O O Si O O O O O O O O O O Si Si Si O Si O O O Si O O O Si Si O O Si Si Si O Si O Si Si O O Si O Si Si O Hf O O Hf Hf Hf O O Hf Hf O O O O Hf O O O O Hf Hf Hf Hf Hf O O O O Hf Hf O O O Hf O Hf O O O Hf Hf O O Hf O O Hf O Hf O O O Hf Hf O O O O O O Hf O O O O O O O O O O O O Dy O La O Dy O O Dy Dy Dy O O O La O O O Dy", "tags": "01101110110101000101001000100111001000011100110111111101000100000100111121112212122111121122111111222112222212221121222222121221111122122212111111111111111111111111", "positions_angstrom": [[2.528, 2.356, 7.693], [2.535, 7.631, 10.959], [9.286, 0.158, 10.75], [9.384, 2.866, 5.42], [0.038, 1.653, 12.405], [0.827, 4.033, 11.456], [7.963, 7.312, 12.551], [5.701, 1.542, 8.078], [2.64, 2.301, 12.159], [2.398, 8.439, 9.584], [9.777, 0.232, 5.69], [10.233, 6.232, 12.12], [1.121, 2.605, 8.467], [9.105, 0.847, 12.243], [4.651, 5.591, 5.151], [5.046, 5.304, 8.305], [5.757, 1.38, 6.466], [9.943, 9.539, 9.714], [10.267, 6.33, 7.506], [7.786, 1.866, 12.429], [6.161, 8.542, 7.808], [0.676, 4.146, 8.31], [2.614, 7.926, 14.82], [8.3, 8.687, 6.138], [2.06, 7.514, 8.291], [2.782, 2.344, 6.074], [3.135, 10.331, 11.537], [6.246, 7.569, 5.365], [6.214, 5.723, 7.273], [9.419, 8.13, 10.39], [1.091, 9.483, 9.754], [9.981, 4.881, 11.278], [2.756, 3.814, 5.387], [6.211, 10.37, 5.991], [7.134, 2.607, 10.143], [10.495, 1.789, 7.626], [9.468, 9.701, 8.145], [2.093, 6.323, 5.981], [4.251, 1.66, 5.852], [3.861, 9.025, 9.089], [1.142, 2.01, 9.957], [4.935, 9.031, 14.382], [6.706, 8.83, 6.311], [8.045, 3.649, 6.007], [3.451, 9.324, 14.989], [4.559, 1.802, 10.397], [3.29, 5.213, 5.969], [7.326, 9.205, 16.138], [8.655, 10.438, 13.52], [5.016, 6.581, 9.341], [3.868, 1.227, 11.782], [5.342, 4.008, 9.167], [6.109, 8.457, 10.52], [5.784, 3.036, 17.899], [1.117, 7.121, 7.02], [7.386, 3.261, 11.621], [1.428, 1.684, 5.426], [7.371, 4.934, 5.178], [9.78, 4.975, 8.272], [1.187, 2.442, 11.521], [6.162, 5.963, 5.668], [6.855, 2.518, 6.03], [9.676, 9.382, 6.574], [8.59, 4.231, 7.447], [10.389, 1.69, 5.994], [5.296, 8.281, 9.159], [3.717, 4.89, 7.499], [0.492, 8.458, 6.328], [5.354, 1.82, 16.85], [9.374, 5.224, 9.812], [5.66, 2.438, 9.436], [9.438, 7.687, 11.969], [3.666, 9.13, 23.849], [0.094, 4.297, 18.338], [0.143, 2.891, 19.938], [7.285, 5.845, 15.446], [1.917, 2.73, 23.419], [1.918, 7.979, 23.417], [1.678, 6.631, 16.344], [7.169, 6.69, 23.786], [3.821, 0.284, 20.168], [3.666, 5.315, 22.319], [5.418, 7.978, 23.418], [8.858, 3.128, 18.103], [5.39, 0.576, 18.013], [3.863, 2.3, 16.483], [7.162, 5.598, 20.214], [0.171, 0.065, 22.318], [0.244, 8.132, 19.901], [1.614, 2.889, 17.88], [0.165, 3.88, 23.843], [5.416, 9.445, 22.03], [1.878, 1.825, 19.713], [5.453, 1.742, 19.798], [5.404, 6.936, 19.712], [0.143, 9.638, 18.429], [7.27, 4.378, 18.595], [7.216, 8.083, 19.738], [0.168, 6.691, 23.785], [3.669, 1.44, 23.792], [1.918, 4.194, 22.028], [7.313, 9.498, 18.204], [3.686, 9.552, 18.52], [8.92, 9.449, 22.026], [1.92, 1.468, 21.837], [8.921, 6.72, 21.831], [8.917, 2.728, 23.412], [0.168, 9.132, 23.843], [8.898, 1.74, 19.711], [7.165, 3.878, 23.839], [5.414, 1.466, 21.831], [7.169, 1.439, 23.782], [8.993, 7.018, 19.688], [1.927, 6.91, 19.745], [5.417, 6.717, 21.834], [9.063, 8.358, 18.015], [5.416, 2.729, 23.413], [8.917, 4.197, 22.024], [8.923, 1.469, 21.83], [0.167, 5.314, 22.317], [1.92, 6.716, 21.834], [7.168, 0.062, 22.317], [0.153, 0.36, 20.14], [3.668, 3.881, 23.845], [6.387, 1.544, 15.706], [7.166, 5.314, 22.317], [3.668, 0.063, 22.323], [0.148, 5.569, 20.14], [7.159, 2.92, 20.039], [1.986, 0.31, 18.34], [3.624, 8.098, 19.904], [5.375, 8.394, 18.082], [1.92, 9.443, 22.025], [8.919, 7.981, 23.414], [7.081, 0.33, 20.095], [3.667, 6.689, 23.789], [0.168, 1.439, 23.789], [5.415, 4.195, 22.023], [1.793, 5.604, 18.221], [7.168, 9.13, 23.842], [3.686, 2.792, 19.673], [4.992, 1.224, 12.911], [8.875, 5.637, 18.212], [0.274, 10.213, 16.411], [10.429, 7.217, 15.331], [8.889, 0.349, 18.26], [3.637, 4.275, 17.926], [3.492, 5.771, 16.221], [9.24, 5.36, 14.769], [0.403, 4.862, 16.287], [9.394, 9.111, 15.215], [3.564, 9.902, 16.491], [5.645, 5.667, 18.113], [6.422, 0.245, 14.056], [1.998, 8.922, 12.596], [1.995, 1.117, 16.225], [10.34, 8.68, 12.851], [1.9, 8.145, 17.877], [6.325, 4.418, 11.955], [5.592, 7.079, 16.024], [2.502, 10.45, 14.301], [3.708, 5.605, 20.113], [8.802, 4.057, 12.003], [6.213, 6.586, 11.527]]}, "structure_after_r2SCAN": {"cell_angstrom": [10.5, 10.5, 29.0], "elements": "O O O O O O O O O Si O O Si Si O Si Si Si O O O O O O O Si O O O O O Si O O O O O O O O O O Si Si Si O Si O O O Si O O O Si Si O O Si Si Si O Si O Si Si O O Si O Si Si O Hf O O Hf Hf Hf O O Hf Hf O O O O Hf O O O O Hf Hf Hf Hf Hf O O O O Hf Hf O O O Hf O Hf O O O Hf Hf O O Hf O O Hf O Hf O O O Hf Hf O O O O O O Hf O O O O O O O O O O O O Dy O La O Dy O O Dy Dy Dy O O O La O O O Dy", "tags": "01101110110101000101001000100111001000011100110111111101000100000100111121112212122111121122111111222112222212221121222222121221111122122212111111111111111111111111", "positions_angstrom": [[2.528, 2.356, 7.693], [2.728, 7.629, 10.907], [9.345, 0.222, 10.68], [9.384, 2.866, 5.42], [0.083, 1.727, 12.377], [0.869, 4.109, 11.481], [7.795, 7.437, 12.628], [5.701, 1.542, 8.078], [2.69, 2.3, 12.206], [2.457, 8.44, 9.545], [9.777, 0.232, 5.69], [10.043, 6.214, 12.105], [1.121, 2.605, 8.467], [9.152, 0.934, 12.158], [4.651, 5.591, 5.151], [5.046, 5.304, 8.305], [5.757, 1.38, 6.466], [9.892, 9.505, 9.715], [10.267, 6.33, 7.506], [7.761, 1.84, 12.333], [6.161, 8.542, 7.808], [0.676, 4.146, 8.31], [2.711, 7.74, 14.238], [8.3, 8.687, 6.138], [2.06, 7.514, 8.291], [2.782, 2.344, 6.074], [2.978, 10.428, 11.22], [6.246, 7.569, 5.365], [6.214, 5.723, 7.273], [9.235, 8.153, 10.39], [1.032, 9.322, 9.846], [9.959, 4.859, 11.252], [2.756, 3.814, 5.387], [6.211, 10.37, 5.991], [7.136, 2.665, 10.118], [10.495, 1.789, 7.626], [9.468, 9.701, 8.145], [2.093, 6.323, 5.981], [4.251, 1.66, 5.852], [3.87, 9.057, 8.983], [1.18, 2.063, 9.969], [5.157, 8.445, 13.686], [6.706, 8.83, 6.311], [8.045, 3.649, 6.007], [3.772, 8.964, 14.434], [4.549, 1.884, 10.38], [3.29, 5.213, 5.969], [7.566, 9.019, 15.691], [8.822, 10.454, 13.389], [4.976, 6.601, 9.311], [3.858, 1.172, 11.684], [5.334, 4.014, 9.152], [6.042, 8.496, 10.523], [6.255, 2.955, 17.328], [1.117, 7.121, 7.02], [7.362, 3.316, 11.609], [1.428, 1.684, 5.426], [7.371, 4.934, 5.178], [9.78, 4.975, 8.272], [1.254, 2.51, 11.523], [6.162, 5.963, 5.668], [6.855, 2.518, 6.03], [9.676, 9.382, 6.574], [8.59, 4.231, 7.447], [10.389, 1.69, 5.994], [5.282, 8.27, 9.134], [3.717, 4.89, 7.499], [0.492, 8.458, 6.328], [5.831, 1.718, 16.329], [9.364, 5.215, 9.799], [5.67, 2.463, 9.418], [9.257, 7.666, 11.952], [4.177, 9.066, 23.309], [0.652, 4.178, 17.898], [0.663, 2.795, 19.435], [7.732, 5.203, 15.797], [2.428, 2.665, 22.878], [2.428, 7.914, 22.876], [2.097, 6.511, 15.854], [7.68, 6.625, 23.245], [4.279, 0.224, 19.619], [4.177, 5.25, 21.778], [5.928, 7.913, 22.877], [9.423, 3.071, 17.516], [5.85, 0.479, 17.499], [4.328, 2.146, 15.957], [7.719, 5.525, 19.596], [0.681, 0.0, 21.778], [0.717, 8.049, 19.362], [2.152, 2.785, 17.393], [0.676, 3.816, 23.302], [5.927, 9.38, 21.489], [2.428, 1.701, 19.172], [5.967, 1.713, 19.256], [5.87, 6.846, 19.231], [0.631, 9.561, 17.916], [7.787, 4.381, 17.838], [7.722, 8.023, 19.266], [0.679, 6.626, 23.245], [4.179, 1.376, 23.251], [2.428, 4.129, 21.487], [7.74, 9.437, 17.795], [4.17, 9.439, 17.979], [9.43, 9.384, 21.485], [2.43, 1.403, 21.297], [9.431, 6.655, 21.29], [9.428, 2.663, 22.871], [0.679, 9.068, 23.302], [9.388, 1.707, 19.152], [7.675, 3.814, 23.298], [5.925, 1.401, 21.291], [7.679, 1.374, 23.242], [9.483, 6.927, 19.155], [2.426, 6.832, 19.228], [5.928, 6.652, 21.293], [9.5, 8.327, 17.472], [5.926, 2.664, 22.872], [9.427, 4.133, 21.483], [9.434, 1.404, 21.289], [0.677, 5.249, 21.776], [2.43, 6.651, 21.293], [7.678, -0.002, 21.776], [0.685, 0.282, 19.584], [4.178, 3.817, 23.304], [6.856, 1.393, 15.198], [7.677, 5.25, 21.776], [4.178, -0.001, 21.782], [0.672, 5.488, 19.637], [7.671, 2.857, 19.385], [2.514, 0.206, 17.749], [4.091, 8.047, 19.406], [5.865, 8.27, 17.645], [2.431, 9.378, 21.485], [9.429, 7.916, 22.873], [7.557, 0.255, 19.564], [4.178, 6.624, 23.248], [0.678, 1.375, 23.248], [5.926, 4.131, 21.482], [2.31, 5.506, 17.714], [7.678, 9.066, 23.302], [4.203, 2.737, 19.146], [5.02, 0.93, 12.751], [9.526, 5.582, 17.648], [0.742, 10.114, 15.91], [10.678, 7.04, 15.143], [9.351, 0.283, 17.732], [4.125, 4.156, 17.365], [4.008, 5.788, 15.702], [9.648, 5.079, 14.697], [1.064, 4.649, 15.751], [9.675, 8.998, 14.972], [4.18, 9.569, 15.877], [5.984, 5.565, 17.69], [6.622, -0.06, 13.71], [1.875, 8.978, 12.325], [2.472, 0.986, 15.667], [10.281, 8.583, 12.783], [2.381, 8.059, 17.37], [6.382, 4.545, 11.964], [6.123, 6.874, 15.674], [2.869, 10.203, 13.878], [4.174, 5.548, 19.629], [8.856, 3.944, 11.962], [5.859, 6.838, 11.783]]}, "notes_on_the_results": {"known_limit": "Where our DFT code holds a lanthanide's 4f shell in the core, it uses pslibrary's PAW files with an added f projector. That projector was set by agreement with VASP, so a repeat in VASP isn't wholly independent. "}, "run_times": ["melt and quench of 2 cells with the learned potential PET-MAD, 64 runs (164 atoms): 2,496 to 7,906 s each on 4 vCPUs (AMD EPYC, Intel Xeon).", "r²SCAN relaxation in our DFT code, 128 runs (164 atoms): 144 to 1,318 s each on 16 vCPUs (AMD EPYC, Intel Xeon).", "HSE06 single point in our DFT code, 4 runs (164 atoms): 440 to 667 s each on 16 vCPUs (AMD EPYC)."]}